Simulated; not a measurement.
{"formula": "SiB3", "space_group": "Imma", "property": "shifts of the vibrations at Γ with pressure", "method": {"name": "harmonic modes at Γ, from force constants by perturbation theory in r²SCAN, in cells with 2% less and more volume, with the shape and atoms relaxed", "program": "The DFT code, with our own scripts for the modes and their slopes", "known_error": "In our tests on 14 insulators without moments, half of 62 measured slopes, all under 10 cm⁻¹ per GPa, were met within 0.4, and nine in ten within 1.1."}, "notes": ["A Grüneisen parameter is −d ln ν/d ln V, and a slope is that times the frequency over the bulk modulus, both at zero pressure and 0 K.", "Polar modes are taken at their transverse frequencies.", "In our tests, two codes' Grüneisen parameters differed by up to 0.15 for lines above 170 cm⁻¹, and mostly by up to 0.4 for those from 90 to 150, and none under 90 was compared.", "The remaining notes are on the crystal's structure and ground state.", "The gap in r²SCAN is typically 20 to 30% too narrow, by our tests."], "values": {"highest_mode_slope_cm-1_per_GPa": 7.5, "highest_mode_gruneisen_parameter": 1.14, "least_gruneisen_parameter_of_modes_from_50_cm-1": -0.84, "modes": [{"frequency_cm-1": 184, "symmetry": "Au", "allowed_in": "neither Raman nor infrared", "gruneisen_parameter": 1.44, "slope_cm-1_per_GPa": 1.6, "kinetic_energy_and_motion": "Si 97%"}, {"frequency_cm-1": 189, "symmetry": "B1g", "allowed_in": "Raman", "gruneisen_parameter": 1.51, "slope_cm-1_per_GPa": 1.8, "kinetic_energy_and_motion": "Si 99%"}, {"frequency_cm-1": 201, "symmetry": "B3u", "allowed_in": "infrared", "gruneisen_parameter": -0.58, "slope_cm-1_per_GPa": -0.7, "kinetic_energy_and_motion": "Si 95%"}, {"frequency_cm-1": 220, "symmetry": "B2g", "allowed_in": "Raman", "gruneisen_parameter": 0.14, "slope_cm-1_per_GPa": 0.2, "kinetic_energy_and_motion": "Si 96%"}, {"frequency_cm-1": 230, "symmetry": "B1u", "allowed_in": "infrared", "gruneisen_parameter": 1.09, "slope_cm-1_per_GPa": 1.6, "kinetic_energy_and_motion": "Si 78%, B 22%"}, {"frequency_cm-1": 235, "symmetry": "B2u", "allowed_in": "infrared", "gruneisen_parameter": 0.3, "slope_cm-1_per_GPa": 0.4, "kinetic_energy_and_motion": "B 53%, Si 47%"}, {"frequency_cm-1": 244, "symmetry": "B1u", "allowed_in": "infrared", "gruneisen_parameter": -0.1, "slope_cm-1_per_GPa": -0.1, "kinetic_energy_and_motion": "Si 86%"}, {"frequency_cm-1": 254, "symmetry": "B1g", "allowed_in": "Raman", "gruneisen_parameter": -0.84, "slope_cm-1_per_GPa": -1.3, "kinetic_energy_and_motion": "B 100%"}, {"frequency_cm-1": 260, "symmetry": "B3g", "allowed_in": "Raman", "gruneisen_parameter": 0.66, "slope_cm-1_per_GPa": 1.1, "kinetic_energy_and_motion": "Si 92%"}, {"frequency_cm-1": 265, "symmetry": "B2g", "allowed_in": "Raman", "gruneisen_parameter": 0.91, "slope_cm-1_per_GPa": 1.5, "kinetic_energy_and_motion": "B 65%, Si 35%"}, {"frequency_cm-1": 284, "symmetry": "Ag", "allowed_in": "Raman", "gruneisen_parameter": 1.02, "slope_cm-1_per_GPa": 1.8, "kinetic_energy_and_motion": "Si 66%, B 34%"}, {"frequency_cm-1": 292, "symmetry": "B3u", "allowed_in": "infrared", "gruneisen_parameter": 0.59, "slope_cm-1_per_GPa": 1.1, "kinetic_energy_and_motion": "Si 68%, B 32%"}, {"frequency_cm-1": 293, "symmetry": "B2u", "allowed_in": "infrared", "gruneisen_parameter": 1.05, "slope_cm-1_per_GPa": 1.9, "kinetic_energy_and_motion": "Si 91%"}, {"frequency_cm-1": 302, "symmetry": "Ag", "allowed_in": "Raman", "gruneisen_parameter": 0.39, "slope_cm-1_per_GPa": 0.7, "kinetic_energy_and_motion": "Si 58%, B 42%"}, {"frequency_cm-1": 316, "symmetry": "Au", "allowed_in": "neither Raman nor infrared", "gruneisen_parameter": 0.94, "slope_cm-1_per_GPa": 1.8, "kinetic_energy_and_motion": "Si 66%, B 34%"}, {"frequency_cm-1": 322, "symmetry": "B3g", "allowed_in": "Raman", "gruneisen_parameter": 0.4, "slope_cm-1_per_GPa": 0.8, "kinetic_energy_and_motion": "Si 59%, B 41%"}, {"frequency_cm-1": 345, "symmetry": "B3u", "allowed_in": "infrared", "gruneisen_parameter": 2.07, "slope_cm-1_per_GPa": 4.4, "kinetic_energy_and_motion": "Si 86%"}, {"frequency_cm-1": 346, "symmetry": "Ag", "allowed_in": "Raman", "gruneisen_parameter": 0.38, "slope_cm-1_per_GPa": 0.8, "kinetic_energy_and_motion": "Si 64%, B 36%"}, {"frequency_cm-1": 351, "symmetry": "B1g", "allowed_in": "Raman", "gruneisen_parameter": 0.88, "slope_cm-1_per_GPa": 1.9, "kinetic_energy_and_motion": "Si 77%, B 23%"}, {"frequency_cm-1": 366, "symmetry": "B3g", "allowed_in": "Raman", "gruneisen_parameter": 0.81, "slope_cm-1_per_GPa": 1.8, "kinetic_energy_and_motion": "Si 87%"}, {"frequency_cm-1": 382, "symmetry": "B2g", "allowed_in": "Raman", "gruneisen_parameter": 1.17, "slope_cm-1_per_GPa": 2.8, "kinetic_energy_and_motion": "Si 67%, B 33%"}, {"frequency_cm-1": 407, "symmetry": "B3g", "allowed_in": "Raman", "gruneisen_parameter": -0.15, "slope_cm-1_per_GPa": -0.4, "kinetic_energy_and_motion": "B 76%, Si 24%"}, {"frequency_cm-1": 415, "symmetry": "B1u", "allowed_in": "infrared", "gruneisen_parameter": 1.41, "slope_cm-1_per_GPa": 3.6, "kinetic_energy_and_motion": "Si 63%, B 37%"}, {"frequency_cm-1": 438, "symmetry": "B1g", "allowed_in": "Raman", "gruneisen_parameter": -0.03, "slope_cm-1_per_GPa": -0.1, "kinetic_energy_and_motion": "B 91%"}, {"frequency_cm-1": 446, "symmetry": "B2g", "allowed_in": "Raman", "gruneisen_parameter": 0.39, "slope_cm-1_per_GPa": 1.1, "kinetic_energy_and_motion": "Si 50%, B 50%"}, {"frequency_cm-1": 456, "symmetry": "Au", "allowed_in": "neither Raman nor infrared", "gruneisen_parameter": 0.97, "slope_cm-1_per_GPa": 2.7, "kinetic_energy_and_motion": "B 73%, Si 27%"}, {"frequency_cm-1": 457, "symmetry": "B1u", "allowed_in": "infrared", "gruneisen_parameter": 1.01, "slope_cm-1_per_GPa": 2.9, "kinetic_energy_and_motion": "Si 53%, B 47%"}, {"frequency_cm-1": 459, "symmetry": "B2u", "allowed_in": "infrared", "gruneisen_parameter": 0.85, "slope_cm-1_per_GPa": 2.4, "kinetic_energy_and_motion": "B 55%, Si 45%"}, {"frequency_cm-1": 459, "symmetry": "Ag", "allowed_in": "Raman", "gruneisen_parameter": 1.27, "slope_cm-1_per_GPa": 3.6, "kinetic_energy_and_motion": "Si 90%"}, {"frequency_cm-1": 461, "symmetry": "B3u", "allowed_in": "infrared", "gruneisen_parameter": 1.33, "slope_cm-1_per_GPa": 3.8, "kinetic_energy_and_motion": "B 98%"}, {"frequency_cm-1": 477, "symmetry": "Ag", "allowed_in": "Raman", "gruneisen_parameter": 0.42, "slope_cm-1_per_GPa": 1.2, "kinetic_energy_and_motion": "Si 91%"}, {"frequency_cm-1": 497, "symmetry": "B2g", "allowed_in": "Raman", "gruneisen_parameter": 0.19, "slope_cm-1_per_GPa": 0.6, "kinetic_energy_and_motion": "B 53%, Si 47%"}, {"frequency_cm-1": 511, "symmetry": "B1u", "allowed_in": "infrared", "gruneisen_parameter": 0.93, "slope_cm-1_per_GPa": 2.9, "kinetic_energy_and_motion": "Si 55%, B 45%"}, {"frequency_cm-1": 530, "symmetry": "B3g", "allowed_in": "Raman", "gruneisen_parameter": 1.1, "slope_cm-1_per_GPa": 3.6, "kinetic_energy_and_motion": "B 97%; stretches B–B"}, {"frequency_cm-1": 530, "symmetry": "B2u", "allowed_in": "infrared", "gruneisen_parameter": 0.69, "slope_cm-1_per_GPa": 2.2, "kinetic_energy_and_motion": "B 81%, Si 19%"}, {"frequency_cm-1": 530, "symmetry": "Au", "allowed_in": "neither Raman nor infrared", "gruneisen_parameter": 0.96, "slope_cm-1_per_GPa": 3.1, "kinetic_energy_and_motion": "B 100%"}, {"frequency_cm-1": 540, "symmetry": "B1u", "allowed_in": "infrared", "gruneisen_parameter": 0.63, "slope_cm-1_per_GPa": 2.1, "kinetic_energy_and_motion": "B 95%"}, {"frequency_cm-1": 555, "symmetry": "B2u", "allowed_in": "infrared", "gruneisen_parameter": 0.7, "slope_cm-1_per_GPa": 2.4, "kinetic_energy_and_motion": "B 68%, Si 32%"}, {"frequency_cm-1": 557, "symmetry": "Au", "allowed_in": "neither Raman nor infrared", "gruneisen_parameter": 0.71, "slope_cm-1_per_GPa": 2.4, "kinetic_energy_and_motion": "B 98%"}, {"frequency_cm-1": 570, "symmetry": "B1u", "allowed_in": "infrared", "gruneisen_parameter": 0.58, "slope_cm-1_per_GPa": 2.0, "kinetic_energy_and_motion": "B 98%"}, {"frequency_cm-1": 584, "symmetry": "Au", "allowed_in": "neither Raman nor infrared", "gruneisen_parameter": 0.63, "slope_cm-1_per_GPa": 2.3, "kinetic_energy_and_motion": "B 99%"}, {"frequency_cm-1": 587, "symmetry": "B1g", "allowed_in": "Raman", "gruneisen_parameter": 0.74, "slope_cm-1_per_GPa": 2.7, "kinetic_energy_and_motion": "B 100%"}, {"frequency_cm-1": 594, "symmetry": "B3u", "allowed_in": "infrared", "gruneisen_parameter": 0.75, "slope_cm-1_per_GPa": 2.7, "kinetic_energy_and_motion": "B 100%"}, {"frequency_cm-1": 629, "symmetry": "B2u", "allowed_in": "infrared", "gruneisen_parameter": 0.72, "slope_cm-1_per_GPa": 2.8, "kinetic_energy_and_motion": "B 94%"}, {"frequency_cm-1": 631, "symmetry": "B3g", "allowed_in": "Raman", "gruneisen_parameter": 1.09, "slope_cm-1_per_GPa": 4.2, "kinetic_energy_and_motion": "B 97%"}, {"frequency_cm-1": 632, "symmetry": "B3u", "allowed_in": "infrared", "gruneisen_parameter": 0.56, "slope_cm-1_per_GPa": 2.2, "kinetic_energy_and_motion": "B 100%"}, {"frequency_cm-1": 637, "symmetry": "Ag", "allowed_in": "Raman", "gruneisen_parameter": 1.07, "slope_cm-1_per_GPa": 4.2, "kinetic_energy_and_motion": "B 93%; stretches B–B"}, {"frequency_cm-1": 654, "symmetry": "Ag", "allowed_in": "Raman", "gruneisen_parameter": 0.75, "slope_cm-1_per_GPa": 3.0, "kinetic_energy_and_motion": "B 98%; stretches B–B"}, {"frequency_cm-1": 657, "symmetry": "B3g", "allowed_in": "Raman", "gruneisen_parameter": 0.82, "slope_cm-1_per_GPa": 3.3, "kinetic_energy_and_motion": "B 95%"}, {"frequency_cm-1": 690, "symmetry": "B2g", "allowed_in": "Raman", "gruneisen_parameter": 1.07, "slope_cm-1_per_GPa": 4.5, "kinetic_energy_and_motion": "B 97%"}, {"frequency_cm-1": 704, "symmetry": "B1g", "allowed_in": "Raman", "gruneisen_parameter": 0.95, "slope_cm-1_per_GPa": 4.1, "kinetic_energy_and_motion": "B 91%"}, {"frequency_cm-1": 706, "symmetry": "Ag", "allowed_in": "Raman", "gruneisen_parameter": 0.97, "slope_cm-1_per_GPa": 4.2, "kinetic_energy_and_motion": "B 96%"}, {"frequency_cm-1": 716, "symmetry": "Ag", "allowed_in": "Raman", "gruneisen_parameter": 0.88, "slope_cm-1_per_GPa": 3.9, "kinetic_energy_and_motion": "B 100%; stretches B–B"}, {"frequency_cm-1": 723, "symmetry": "B3u", "allowed_in": "infrared", "gruneisen_parameter": 1.03, "slope_cm-1_per_GPa": 4.6, "kinetic_energy_and_motion": "B 100%; stretches B–B"}, {"frequency_cm-1": 738, "symmetry": "B3g", "allowed_in": "Raman", "gruneisen_parameter": 1.02, "slope_cm-1_per_GPa": 4.6, "kinetic_energy_and_motion": "B 89%"}, {"frequency_cm-1": 739, "symmetry": "B1g", "allowed_in": "Raman", "gruneisen_parameter": 0.76, "slope_cm-1_per_GPa": 3.4, "kinetic_energy_and_motion": "B 100%; stretches B–B"}, {"frequency_cm-1": 740, "symmetry": "B2u", "allowed_in": "infrared", "gruneisen_parameter": 1.15, "slope_cm-1_per_GPa": 5.2, "kinetic_energy_and_motion": "B 100%; stretches B–B"}, {"frequency_cm-1": 743, "symmetry": "B2g", "allowed_in": "Raman", "gruneisen_parameter": 0.83, "slope_cm-1_per_GPa": 3.8, "kinetic_energy_and_motion": "B 100%; stretches B–B"}, {"frequency_cm-1": 746, "symmetry": "Ag", "allowed_in": "Raman", "gruneisen_parameter": 1.01, "slope_cm-1_per_GPa": 4.6, "kinetic_energy_and_motion": "B 92%"}, {"frequency_cm-1": 755, "symmetry": "B1g", "allowed_in": "Raman", "gruneisen_parameter": 0.85, "slope_cm-1_per_GPa": 4.0, "kinetic_energy_and_motion": "B 97%; stretches B–B"}, {"frequency_cm-1": 766, "symmetry": "B2g", "allowed_in": "Raman", "gruneisen_parameter": 0.77, "slope_cm-1_per_GPa": 3.6, "kinetic_energy_and_motion": "B 100%; stretches B–B"}, {"frequency_cm-1": 766, "symmetry": "B1u", "allowed_in": "infrared", "gruneisen_parameter": 0.95, "slope_cm-1_per_GPa": 4.5, "kinetic_energy_and_motion": "B 99%; stretches B–B"}, {"frequency_cm-1": 771, "symmetry": "B1u", "allowed_in": "infrared", "gruneisen_parameter": 0.77, "slope_cm-1_per_GPa": 3.7, "kinetic_energy_and_motion": "B 97%"}, {"frequency_cm-1": 777, "symmetry": "Au", "allowed_in": "neither Raman nor infrared", "gruneisen_parameter": 1.16, "slope_cm-1_per_GPa": 5.5, "kinetic_energy_and_motion": "B 100%; stretches B–B"}, {"frequency_cm-1": 779, "symmetry": "B3g", "allowed_in": "Raman", "gruneisen_parameter": 0.68, "slope_cm-1_per_GPa": 3.2, "kinetic_energy_and_motion": "B 100%; stretches B–B"}, {"frequency_cm-1": 796, "symmetry": "B2g", "allowed_in": "Raman", "gruneisen_parameter": 0.96, "slope_cm-1_per_GPa": 4.7, "kinetic_energy_and_motion": "B 100%; stretches B–B"}, {"frequency_cm-1": 803, "symmetry": "B3g", "allowed_in": "Raman", "gruneisen_parameter": 0.96, "slope_cm-1_per_GPa": 4.8, "kinetic_energy_and_motion": "B 97%; stretches B–B"}, {"frequency_cm-1": 803, "symmetry": "B2u", "allowed_in": "infrared", "gruneisen_parameter": 0.93, "slope_cm-1_per_GPa": 4.6, "kinetic_energy_and_motion": "B 100%; stretches B–B"}, {"frequency_cm-1": 806, "symmetry": "B1u", "allowed_in": "infrared", "gruneisen_parameter": 0.96, "slope_cm-1_per_GPa": 4.7, "kinetic_energy_and_motion": "B 100%; stretches B–B"}, {"frequency_cm-1": 815, "symmetry": "B3u", "allowed_in": "infrared", "gruneisen_parameter": 0.93, "slope_cm-1_per_GPa": 4.6, "kinetic_energy_and_motion": "B 99%; stretches B–B"}, {"frequency_cm-1": 853, "symmetry": "Au", "allowed_in": "neither Raman nor infrared", "gruneisen_parameter": 0.92, "slope_cm-1_per_GPa": 4.8, "kinetic_energy_and_motion": "B 99%; stretches B–B"}, {"frequency_cm-1": 873, "symmetry": "B2u", "allowed_in": "infrared", "gruneisen_parameter": 1.03, "slope_cm-1_per_GPa": 5.6, "kinetic_energy_and_motion": "B 94%"}, {"frequency_cm-1": 876, "symmetry": "B3u", "allowed_in": "infrared", "gruneisen_parameter": 0.86, "slope_cm-1_per_GPa": 4.6, "kinetic_energy_and_motion": "B 100%; stretches B–B"}, {"frequency_cm-1": 882, "symmetry": "B1u", "allowed_in": "infrared", "gruneisen_parameter": 0.99, "slope_cm-1_per_GPa": 5.4, "kinetic_energy_and_motion": "B 97%"}, {"frequency_cm-1": 885, "symmetry": "Ag", "allowed_in": "Raman", "gruneisen_parameter": 0.99, "slope_cm-1_per_GPa": 5.4, "kinetic_energy_and_motion": "B 98%; stretches B–B"}, {"frequency_cm-1": 885, "symmetry": "B3g", "allowed_in": "Raman", "gruneisen_parameter": 0.99, "slope_cm-1_per_GPa": 5.4, "kinetic_energy_and_motion": "B 96%; stretches B–B"}, {"frequency_cm-1": 893, "symmetry": "B1g", "allowed_in": "Raman", "gruneisen_parameter": 0.81, "slope_cm-1_per_GPa": 4.4, "kinetic_energy_and_motion": "B 100%; stretches B–B"}, {"frequency_cm-1": 906, "symmetry": "B2g", "allowed_in": "Raman", "gruneisen_parameter": 1.04, "slope_cm-1_per_GPa": 5.8, "kinetic_energy_and_motion": "B 99%; stretches B–B"}, {"frequency_cm-1": 910, "symmetry": "B3g", "allowed_in": "Raman", "gruneisen_parameter": 1.08, "slope_cm-1_per_GPa": 6.0, "kinetic_energy_and_motion": "B 97%; stretches B–B"}, {"frequency_cm-1": 911, "symmetry": "B3u", "allowed_in": "infrared", "gruneisen_parameter": 1.03, "slope_cm-1_per_GPa": 5.8, "kinetic_energy_and_motion": "B 99%; stretches B–B"}, {"frequency_cm-1": 913, "symmetry": "Au", "allowed_in": "neither Raman nor infrared", "gruneisen_parameter": 1.07, "slope_cm-1_per_GPa": 6.0, "kinetic_energy_and_motion": "B 95%; stretches B–B"}, {"frequency_cm-1": 917, "symmetry": "Ag", "allowed_in": "Raman", "gruneisen_parameter": 1.03, "slope_cm-1_per_GPa": 5.8, "kinetic_energy_and_motion": "B 97%; stretches B–B"}, {"frequency_cm-1": 925, "symmetry": "B2u", "allowed_in": "infrared", "gruneisen_parameter": 1.03, "slope_cm-1_per_GPa": 5.9, "kinetic_energy_and_motion": "B 97%; stretches B–B"}, {"frequency_cm-1": 931, "symmetry": "B1g", "allowed_in": "Raman", "gruneisen_parameter": 1.03, "slope_cm-1_per_GPa": 5.9, "kinetic_energy_and_motion": "B 97%; stretches B–B"}, {"frequency_cm-1": 937, "symmetry": "B1u", "allowed_in": "infrared", "gruneisen_parameter": 0.96, "slope_cm-1_per_GPa": 5.5, "kinetic_energy_and_motion": "B 97%; stretches B–B"}, {"frequency_cm-1": 979, "symmetry": "Ag", "allowed_in": "Raman", "gruneisen_parameter": 1.07, "slope_cm-1_per_GPa": 6.5, "kinetic_energy_and_motion": "B 95%; stretches B–B"}, {"frequency_cm-1": 984, "symmetry": "B2u", "allowed_in": "infrared", "gruneisen_parameter": 1.05, "slope_cm-1_per_GPa": 6.3, "kinetic_energy_and_motion": "B 95%; stretches B–B"}, {"frequency_cm-1": 987, "symmetry": "B1u", "allowed_in": "infrared", "gruneisen_parameter": 1.04, "slope_cm-1_per_GPa": 6.3, "kinetic_energy_and_motion": "B 97%; stretches B–B"}, {"frequency_cm-1": 988, "symmetry": "B3g", "allowed_in": "Raman", "gruneisen_parameter": 1.05, "slope_cm-1_per_GPa": 6.4, "kinetic_energy_and_motion": "B 94%; stretches B–B"}, {"frequency_cm-1": 1050, "symmetry": "Ag", "allowed_in": "Raman", "gruneisen_parameter": 1.32, "slope_cm-1_per_GPa": 8.5, "kinetic_energy_and_motion": "B 100%; stretches B–B"}, {"frequency_cm-1": 1057, "symmetry": "Au", "allowed_in": "neither Raman nor infrared", "gruneisen_parameter": 1.27, "slope_cm-1_per_GPa": 8.3, "kinetic_energy_and_motion": "B 100%; stretches B–B"}, {"frequency_cm-1": 1067, "symmetry": "B2g", "allowed_in": "Raman", "gruneisen_parameter": 1.12, "slope_cm-1_per_GPa": 7.4, "kinetic_energy_and_motion": "B 100%; stretches B–B"}, {"frequency_cm-1": 1080, "symmetry": "B2u", "allowed_in": "infrared", "gruneisen_parameter": 1.14, "slope_cm-1_per_GPa": 7.5, "kinetic_energy_and_motion": "B 100%; stretches B–B"}], "bulk_modulus_GPa": 163, "percent_change_of_axes_for_1_percent_of_volume": {"a": 0.4, "b": 0.3, "c": 0.3}}, "structure": {"cell": {"a": 8.363, "b": 12.555, "c": 6.205}, "sites": [["Si", "8h", 0, 0.1545, 0.0025], ["Si", "8i", 0.2315, 0.25, 0.5637], ["B", "8h", 0, 0.0691, 0.7286], ["B", "8h", 0, 0.0744, 0.2764], ["B", "16j", 0.1107, 0.1126, 0.5027], ["B", "16j", 0.1749, 0.0016, 0.3447]], "relaxed_in": "r²SCAN", "starting_structure": "a calculated one from the Materials Project"}, "ground_state": {"method": "r²SCAN", "program": "dft", "energy_above_hull_meV_per_atom": 0, "magnetic_order": "none"}, "notes_on_the_results": {"notes": ["A separate calculation of its harmonic spectrum, by frozen waves, found no imaginary mode at its own wavevectors."]}, "run_times": {"this_property": ["r²SCAN relaxation in a fixed cell, 6 runs (32 atoms, 135 k-points): from 8 s (2 steps) to 15 s (5 steps) on 16 vCPUs (AMD EPYC), summing to 67 s.", "r²SCAN DFPT Γ-point phonons with their ground state, 3 runs (32 atoms, 72 k-points): 31 to 45 s each on 16 vCPUs (AMD EPYC), summing to 1.8 min.", "Together these used 47 vCPU-minutes."]}}